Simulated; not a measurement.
{"formula": "TaMo2O6", "space_group": "P4_2nm", "property": "lattice thermal conductivity", "of": {"temperature_K": 300}, "method": {"name": "harmonic phonons by finite displacements in r²SCAN+U", "program": "Our DFT code for the forces and phonopy 4.13 for the interpolation, with our own scripts for the force constants and sums", "known_error": "In our tests of r²SCAN, 11 of 136 crystals with a measured structure had an imaginary mode, and in 7 crystals whose lowest mode was at 20i to 73i cm⁻¹, VASP's lay within 9 cm⁻¹ of it."}, "notes": ["The values leave out spin–orbit coupling.", "The remaining notes are on the crystal's structure and ground state.", "The gap in r²SCAN+U may be too narrow, but a U on Mo or W can also open a gap in a crystal that is really a metal.", "r²SCAN+U can choose the wrong magnetic order, or give one to a crystal that really has none.", "With a U, an order of the d orbitals can distort a crystal far more than it really does."], "caution": "Some of these results are doubtful; see the notes after them.", "values": {"conductivity_W_per_m_K": null}, "structure": {"cell": {"a": 4.763, "c": 9.396}, "sites": [["Ta", "2a", 0, 0, 0], ["Mo", "2a", 0, 0, 0.3331], ["Mo", "2a", 0, 0, 0.664], ["O", "4c", 0.1898, 0.1898, 0.1588], ["O", "4c", 0.2012, 0.2012, 0.8394], ["O", "4c", 0.2064, 0.2064, 0.4931]], "relaxed_in": "r²SCAN+U (U = 2.7 eV on Mo)", "starting_structure": "a calculated one from the Alexandria database"}, "ground_state": {"method": "r²SCAN+U", "program": "our DFT code", "energy_above_hull_meV_per_atom": 16, "magnetic_order": "antiferromagnetic"}, "notes_on_the_results": {"notes": ["No conductivity was calculated, since the Boltzmann equation needs every phonon to be real.", "There are imaginary modes at 4 of the 6 wavevectors that were calculated. The lowest calculated mode is 207i cm⁻¹ at Γ. It has 76% of its kinetic energy on O, 13% on Ta and 11% on Mo. O moves furthest. So the crystal would distort at 0 K, unless zero-point motion prevents it. Heat can make such a structure stable, which harmonic phonons can't show.", "Its d or f orbitals are ordered, and how its modes split depends on which of their states the search found.", "The remaining notes are on the crystal's structure and ground state.", "The crystal's relaxation began in space group P4_2/mnm with 18 atoms in the primitive cell, and didn't keep that symmetry.", "A U works against bonds between atoms of Mo or W, and favours moments in their place: in our tests with r²SCAN, it removed the pairs of MoO₂'s measured structure, and took the real La₂Mo₂O₇ from 9 to 67 meV per atom above the hull. Here such atoms have moments and lie near enough to bond, so those moments, the structure and any gap may be false, and the crystal may seem more stable than it is."]}, "run_times": {"this_property": ["Our DFT code, r²SCAN+U single point, 75 runs (spin-polarised): from 28 s (18 atoms, 288 k-points) to 7.7 min (36 atoms, 144 k-points) on 16 vCPUs, summing to 3.5 h.", "Our DFT code, PBEsol+U single point, 4 runs (18 atoms, spin-polarised): from 13 s (32 k-points, light settings) to 24 s (75 k-points) on 4 vCPUs (AMD EPYC), summing to 73 s.", "Our DFT code, PBEsol+U search for the lowest filling of the orbitals, 2 runs (18 atoms, 18 k-points, spin-polarised, light settings): 10 to 63 s each on 4 vCPUs (AMD EPYC).", "Our DFT code, PBEsol+U relaxation, 2 runs (18 atoms, spin-polarised): 18 s (192 k-points, 2 steps) and 21 s (75 k-points, 9 steps) on 16 vCPUs (AMD EPYC).", "Our DFT code, PBEsol+U single point with band energies, 6 runs (18 atoms, 192 k-points, spin-polarised): from 14 s to 22 s (both of those: bands at 18 k-points) on 16 vCPUs (AMD EPYC), summing to 1.8 min.", "Our DFT code, PBEsol+U DFPT permittivity and Born charges with their ground state (18 atoms, 100 k-points, 400-point k-mesh for the field's response in a reduced basis, spin-polarised): 3.7 min on 16 vCPUs (AMD EPYC).", "phonopy, phonon spectrum and thermal properties from given force constants (18 atoms): 2 s on 4 vCPUs (AMD EPYC).", "phonopy, phonon density of states from given force constants (18 atoms): 2 s on 4 vCPUs (AMD EPYC).", "Together these used 58 vCPU-hours."]}}